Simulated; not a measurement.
{"material": "amorphous Ge₂₆Se₄₀Te₃₄", "family": "selector and phase-change alloys", "design": {"base": "Te", "second": "Se", "second_percent": 40, "third": "Ge", "third_percent": 26, "fourth": null, "fourth_percent": 0}, "nominal_atomic_percent": {"Ge": 26.0, "Se": 40.0, "Te": 34.0}, "method": "One cell of this glass, which learned potentials quenched from the melt and DFT then relaxed. One cell's values scatter about the glass's. The melts were cooled under a load, which was chosen to bring six trial glasses near their measured densities. So fast a quench leaves more disorder than a real glass has, and the composition may really crystallise or unmix. VASP then calculated the cells in r²SCAN+rVV10 at one k-point, without spin. A cell counts as relaxed if no force is over 0.15 eV/Å. A learned potential proposes how the ions follow a strain or a field, and directions in which it slides are pinned. That can leave one cell's modulus a fifth too high. The moduli are Voigt's averages, an upper bound. Neighbours are counted within 0.4 Å of the sum of their covalent radii but not across four-membered rings, and their means are over the atoms. The mean bond length averages each kind of bond's median. The formation energy is from the elements' crystals and molecules, whose runs had their own cutoff and k-meshes, with no correction. The electrons' responses are plain r²SCAN's. The spectrum is of independent electrons on a finer mesh, with the empty bands raised by HSE06's shift. Tauc's line is fitted where α is 100,000 to 400,000 per cm. The index is at 1550 nm, from that spectrum alone. The index leaves out the defects' absorption, below the Tauc gap or under 0.25 eV in r²SCAN. A nearly gapless cell's index can be a fifth from the others'.", "check_against_measurements": {"summary": "Against measurements on chalcogenide films and glasses, this method's mean error, and its root-mean-square error in a change, were: density 3% low and 4% (32 cases, and 1 with no value); Young's modulus 14% low and 20% (32 cases); index 7% high and 11% (18 cases); dielectric constant κ 4% high and 24% (8 cases, and 2 with no value); Tauc gap 22% low and 29% (27 cases). Over amorphous materials of all sorts, they were 1% high and 2% for 50 bond lengths, and 1% high and 13% for 53 coordination numbers. Between like materials the Tauc gap did no better than predicting no change. There were too few cases to judge dielectric constant κ. No formation energy or thermal conductivity was compared.", "properties": {"density": {"bar": "met", "least_change_taken_as_resolved": "10%"}, "Young's modulus": {"bar": "missed, with an error in a change of 20%, against a bar of 13% and 44% for predicting no change", "least_change_taken_as_resolved": "22%"}, "refractive index": {"bar": "missed, with an error in a change of 11%, against a bar of 3.5% and 22% for predicting no change", "least_change_taken_as_resolved": "13%"}, "mean bond length": {"bar": "missed, with an error in a change of 2.7% among films, against a bar of 2% and 22% for predicting no change", "least_change_taken_as_resolved": "4%"}, "mean coordination number": {"bar": "missed, with an error in a change of 13% (15% among films), against a bar of 10% and 69% for predicting no change", "least_change_taken_as_resolved": "17%"}}, "failed": {"Tauc gap, between like materials": "an error in a change of 29%, against a bar of 9% and 24% for predicting no change"}}, "atoms_in_the_cell": {"Ge": 26, "Se": 40, "Te": 34}, "density_g_per_cm3": 4.807, "youngs_modulus_gpa": 19.408, "mean_coordination": 2.56, "mean_bond_length_angstrom": 2.519, "formation_energy_ev_per_atom": -0.083, "bulk_modulus_gpa": 15.577, "shear_modulus_gpa": 7.509, "failures": [], "structure_from_the_learned_potential": {"cubic_cell_side_angstrom": 14.827, "positions_angstrom": {"Ge": [[8.084, 14.53, 13.737], [13.407, 3.732, 8.193], [7.017, 9.668, 3.229], [7.155, 14.375, 7.46], [14.283, 12.15, 11.306], [3.132, 1.41, 2.493], [9.718, 7.632, 12.138], [11.853, 6.995, 9.04], [0.476, 0.915, 14.245], [2.372, 2.926, 12.392], [5.301, 12.136, 12.631], [6.913, 3.06, 8.238], [9.26, 0.699, 6.874], [11.711, 14.307, 13.494], [5.498, 11.778, 9.552], [1.477, 5.248, 9.699], [12.963, 11.828, 7.758], [10.206, 10.917, 5.041], [1.946, 10.432, 9.586], [2.456, 10.196, 12.149], [10.145, 2.194, 0.743], [5.617, 2.272, 14.725], [11.973, 7.934, 3.021], [11.304, 7.791, 0.027], [12.709, 0.792, 7.849], [4.787, 6.062, 8.009]], "Se": [[11.983, 1.758, 14.099], [0.289, 3.679, 13.169], [12.355, 11.512, 10.027], [8.61, 10.742, 1.913], [11.47, 4.678, 9.245], [3.326, 11.721, 13.825], [13.663, 14.347, 12.115], [11.783, 12.657, 0.386], [2.567, 3.172, 10.031], [2.485, 0.647, 12.861], [4.792, 3.774, 7.373], [1.107, 2.329, 1.656], [7.543, 12.229, 8.41], [6.066, 10.287, 11.326], [8.772, 0.283, 1.093], [13.903, 13.812, 6.852], [4.363, 2.98, 3.727], [6.791, 12.66, 14.397], [10.598, 0.478, 8.84], [12.726, 2.555, 6.234], [10.356, 0.102, 4.923], [14.073, 1.866, 9.485], [12.127, 10.184, 3.854], [9.866, 8.098, 9.811], [10.637, 11.673, 7.239], [9.774, 13.896, 12.175], [1.276, 12.768, 9.968], [4.684, 0.395, 1.026], [13.714, 8.009, 10.068], [9.976, 7.283, 1.944], [3.062, 6.983, 9.396], [4.835, 13.641, 10.868], [3.892, 10.87, 8.11], [0.309, 5.227, 7.589], [5.131, 10.959, 3.768], [13.357, 8.265, 1.11], [8.5, 2.951, 6.484], [6.434, 0.967, 9.231], [6.903, 3.621, 1.409], [6.772, 1.443, 12.809]], "Te": [[6.376, 7.41, 2.032], [1.525, 11.308, 5.433], [13.294, 13.759, 2.115], [7.064, 6.786, 8.942], [5.664, 14.342, 5.354], [8.141, 9.296, 5.678], [3.223, 0.236, 6.416], [14.717, 9.896, 7.197], [11.396, 5.843, 13.096], [2.063, 14.337, 3.973], [14.779, 10.254, 13.01], [9.073, 12.785, 3.633], [9.349, 6.806, 5.572], [0.897, 13.44, 0.93], [8.821, 4.301, 14.664], [1.751, 7.878, 0.265], [7.558, 4.482, 10.332], [6.386, 5.89, 4.613], [4.292, 4.195, 13.624], [10.541, 9.759, 13.364], [11.096, 2.628, 3.121], [6.849, 9.129, 14.468], [3.592, 9.21, 2.371], [3.387, 7.83, 12.942], [12.89, 5.9, 4.386], [1.082, 10.427, 2.884], [1.395, 4.985, 1.015], [7.261, 6.953, 12.896], [11.84, 7.934, 6.628], [2.307, 3.827, 4.985], [12.881, 4.456, 1.968], [4.725, 7.622, 5.921], [2.057, 6.11, 3.53], [14.59, 5.973, 11.525]]}}, "structure_relaxed_by_dft": {"cubic_cell_side_angstrom": 14.8, "positions_angstrom": {"Ge": [[7.957, 14.658, 13.689], [13.671, 3.578, 8.219], [6.859, 9.965, 3.128], [7.31, 14.511, 7.462], [14.281, 11.952, 11.204], [3.011, 1.358, 2.672], [9.862, 7.546, 12.157], [12.068, 6.774, 9.145], [0.449, 0.45, 13.959], [2.265, 2.64, 12.442], [5.24, 12.225, 12.497], [7.0, 3.216, 8.236], [9.432, 0.842, 6.932], [11.543, 14.224, 13.4], [5.566, 11.83, 9.423], [1.694, 5.209, 9.818], [12.98, 11.655, 7.611], [10.102, 11.031, 5.008], [1.929, 10.254, 9.51], [2.551, 10.049, 12.017], [10.167, 2.27, 0.716], [5.474, 2.247, 0.074], [11.891, 8.107, 3.135], [11.442, 7.833, 0.082], [12.914, 0.671, 7.793], [4.825, 6.208, 7.89]], "Se": [[11.77, 1.757, 13.812], [14.788, 2.797, 13.082], [12.405, 11.242, 9.906], [8.534, 11.038, 1.923], [11.698, 4.451, 9.274], [3.298, 11.662, 13.675], [13.534, 14.176, 12.009], [11.597, 12.646, 0.411], [2.84, 3.156, 10.184], [2.574, 0.342, 12.726], [4.899, 3.916, 7.27], [0.818, 2.075, 1.987], [7.645, 12.321, 8.344], [6.126, 10.384, 11.252], [8.742, 0.388, 1.067], [13.976, 13.629, 6.735], [4.251, 2.992, 3.788], [6.578, 12.852, 14.359], [10.816, 0.467, 8.862], [12.98, 2.475, 6.217], [10.537, 0.185, 4.998], [14.421, 1.653, 9.375], [11.985, 10.4, 3.735], [10.028, 7.826, 9.808], [10.606, 11.601, 7.242], [9.567, 13.872, 12.097], [1.284, 12.648, 9.907], [4.55, 0.337, 1.174], [13.842, 7.787, 10.408], [9.967, 7.411, 1.922], [3.224, 6.994, 9.486], [4.788, 13.686, 10.683], [3.956, 10.703, 8.097], [0.486, 5.233, 7.721], [5.008, 11.188, 3.792], [13.449, 8.231, 1.317], [8.756, 3.142, 6.639], [6.468, 1.107, 9.205], [6.821, 3.622, 1.523], [6.582, 1.633, 12.846]], "Te": [[6.151, 7.909, 1.59], [1.886, 11.053, 5.62], [13.088, 13.841, 2.08], [7.128, 6.943, 8.763], [5.838, 14.57, 5.352], [8.079, 9.226, 5.449], [3.418, 0.378, 6.566], [14.471, 9.695, 6.663], [11.441, 5.734, 13.282], [2.188, 14.237, 4.271], [0.045, 10.128, 12.956], [9.002, 13.0, 3.731], [8.498, 6.491, 4.944], [0.761, 12.958, 1.319], [8.751, 4.396, 0.008], [1.775, 7.772, 0.278], [7.36, 4.712, 10.332], [5.828, 6.066, 4.197], [3.766, 4.07, 14.097], [10.819, 9.717, 13.236], [11.502, 2.613, 2.974], [7.153, 9.456, 14.24], [3.49, 9.403, 2.159], [3.396, 7.668, 12.875], [12.574, 6.268, 4.85], [0.95, 10.566, 2.995], [0.891, 4.529, 1.092], [7.346, 7.121, 12.826], [11.648, 8.023, 6.89], [2.266, 3.954, 5.082], [12.796, 4.808, 1.901], [4.472, 7.795, 5.833], [2.028, 6.008, 3.251], [14.688, 5.744, 11.624]]}}, "run_times": ["melt and quench on a learned NEP in LAMMPS, and an anneal on PET-MAD-S 1.6, 6 runs (100 atoms): 997 to 1,042 s each on 4 vCPUs (AMD EPYC).", "r²SCAN+rVV10 relaxation in VASP, 6 runs (100 atoms): 458 to 2,011 s each on 16 vCPUs (AMD EPYC, Intel Xeon).", "r²SCAN response to a field in VASP, with no result, 2 runs: 110 to 117 s each on 16 vCPUs (AMD EPYC).", "r²SCAN+rVV10 elastic constants in VASP, 6 runs (100 atoms): 1,005 to 2,499 s each on 16 vCPUs (AMD EPYC, Intel Xeon).", "HSE06 levels in VASP, 4 runs (100 atoms): 182 to 237 s each on 16 vCPUs (AMD EPYC, Intel Xeon).", "r²SCAN optical spectrum in VASP, 4 runs (100 atoms): 542 to 1,218 s each on 16 vCPUs (AMD EPYC, Intel Xeon).", "r²SCAN response to a field in VASP, 2 runs (100 atoms): 2,637 to 2,933 s each on 16 vCPUs (AMD EPYC, Intel Xeon).", "r²SCAN+rVV10 force constants in VASP, 2 runs (100 atoms): 879 to 1,123 s each on 16 vCPUs (AMD EPYC)."]}